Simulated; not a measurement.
{"material": "amorphous SiO₂/largely crystalline HfO₂ with an oxide layer of 75% Y and 25% Sc", "family": "dipole layers between amorphous silica and largely crystalline hafnia", "design": {"dopant": "Y", "codopant": "Sc", "share": 25}, "added_cations_1e14_per_cm2": {"Sc": 1.81, "Y": 5.44}, "method": "Learned potentials made this structure. NEP89 quenched the two films, and PET-MAD relaxed them, and then, with every mass set to 25 u, melted the middle of the stack at 5000 K, held it at 3200 K for 4.5 ps, cooled it to 1400 K in 9 ps and then to 100 K, and relaxed it. r²SCAN at 500 eV (PAW, Γ point, dipole correction) then relaxed it for up to 12 steps, towards 0.12 eV/Å. Atoms tagged 0 stayed where the potentials put them, and those tagged 2 moved as one body. The undoped stacks' and crystalline oxides' values were calculated beforehand in the DFT code, with the same PAW files. A threshold shift is the vacuum step of a blank, which is the same stack with a layer of HfO₂, less this stack's.", "check_against_measurements": "This method missed its check: for six elements, differences between mean shifts were 0.32 V off, where 0.25 was allowed and predicting no change gives 0.44. That supports a large change's direction, and not its size. The other quantities are unchecked. Measured with Sc alone, in other stacks: −0.05 V for a whole film of its oxide, with fixed charge taken out (Adachi et al., ECS Transactions 11(4), 157, 2007). Measured with Y alone, in other stacks: −0.14 V for 0.1 nm of its oxide, and −0.22 V for 0.7 nm (Zheng et al., IEEE Transactions on Electron Devices, 2022).", "limits": "There is no silicon channel, gate metal or fixed charge, and the layer was put at the interface by hand. The potentials have no explicit long-range electrostatics. PET-MAD's energies favour large dipoles more than r²SCAN's do, so it probably exaggerates differences between layers. The slab's free faces can set its gap. The melt's height is fixed by an assumed volume for each oxide, which the added thickness mostly repeats.", "note": "This is one small glass. Its step scatters from glass to glass by 0.6 to 1.2 V, depending on the layer, so only the mean of many is a prediction. A state's shares are as the DFT code divides it among the atoms, and another division would give other shares.", "zero_of_the_shifts": "The blank only adds HfO₂ to HfO₂, which should shift nothing, yet its vacuum step lies 0.26 ± 0.05 V from that of the stack with no layer, for an unknown cause. So the zero of these shifts is unsure by about that much, and those from the blank were mostly more negative than the measured ones.", "threshold_shift_of_all_cells_V": {"mean": -0.371, "standard_error": 0.071, "cells": 128, "mean_from_the_stack_with_no_layer": -0.106}, "r2SCAN": {"vacuum_step_hafnia_less_silica_eV": -0.288, "slab_gap_eV": 4.247, "highest_filled_state_shares": {"Si": 0.0, "O": 0.95, "Hf": 0.05, "Y": 0.0, "Sc": 0.0}, "lowest_empty_state_shares": {"Si": 0.09, "O": 0.6, "Hf": 0.09, "Y": 0.22, "Sc": 0.0}, "threshold_shift_V": -1.22, "largest_force_left_eV_per_angstrom": 0.104, "dopants": {"Sc": {"effective_coordination_number": 5.77, "oxygen_bond_angstrom": 2.116, "share_of_its_oxygens_on_Si": 0.09, "share_of_its_oxygens_on_Hf": 0.91}, "Y": {"effective_coordination_number": 5.13, "oxygen_bond_angstrom": 2.261, "share_of_its_oxygens_on_Si": 0.5, "share_of_its_oxygens_on_Hf": 0.62}}, "Si_O_Si_bridges": 42, "oxygens_on_one_Si": 12, "O_O_bonds": 0}, "structure_from_the_learned_potentials": {"cell_angstrom": [10.5, 10.5, 29.0], "elements": "Si O O O O O O Si O Si O O Si O Si Si O O O O O O O Si O Si Si Si O Si O O Si O Si O O O Si Si O O O O O O Si Si O O O O O O Si Si O O O O O Si Si O O O O Si O Si O Si O Hf Hf O Hf Hf Hf O O Hf Hf O O Hf Hf O Hf O O O O O O O Hf O Hf Hf O O O Hf O O O O O O Hf O O Hf O O O Hf O O O Hf O O O Hf O Hf O O O O O O O Hf Hf O Hf Hf O O O O O O O O O O Y O O O Y Sc Y O O O Y Y Y Sc", "tags": "00010101010100010110011010101001110000010110100111100011001011001011111012222121222122121121212221111221221122111111122222211221112121211221211111111111111111111111", "positions_angstrom": [[4.192, 7.309, 6.249], [10.113, 2.678, 6.925], [5.676, 0.878, 5.127], [2.441, 4.382, 14.856], [7.445, 2.252, 6.632], [4.218, 8.272, 12.463], [2.158, 2.069, 6.404], [4.193, 9.351, 11.238], [2.629, 6.923, 6.021], [2.098, 4.929, 13.337], [1.363, 6.406, 8.35], [2.564, 5.023, 10.331], [7.486, 5.762, 8.583], [6.693, 7.176, 8.47], [5.198, 10.013, 5.946], [9.136, 0.233, 9.568], [8.448, 8.192, 6.382], [9.534, 7.82, 14.0], [0.504, 8.601, 16.047], [10.499, 6.681, 5.982], [5.989, 3.708, 5.259], [4.734, 3.197, 14.193], [2.688, 9.636, 10.533], [3.377, 1.341, 7.199], [1.76, 1.532, 11.109], [1.363, 6.176, 6.722], [9.88, 6.247, 13.716], [5.959, 2.256, 6.009], [9.509, 5.307, 14.978], [1.162, 3.162, 7.085], [6.44, 9.789, 6.967], [7.809, 5.302, 10.101], [1.359, 4.912, 9.289], [0.296, 0.068, 9.505], [8.837, 1.728, 7.23], [5.156, 6.067, 5.89], [8.263, 9.516, 8.786], [6.666, 4.734, 7.629], [5.213, 7.354, 9.087], [9.09, 4.792, 10.974], [4.788, 8.552, 5.343], [8.654, 0.545, 11.106], [4.825, 6.154, 10.107], [4.737, 2.256, 7.109], [8.178, 8.82, 16.067], [1.644, 3.34, 8.641], [6.424, 5.077, 6.035], [8.714, 1.79, 12.161], [8.504, 3.329, 11.49], [4.985, 3.917, 11.354], [1.021, 6.11, 13.53], [8.926, 6.031, 7.9], [8.643, 1.626, 8.837], [3.774, 10.405, 6.615], [3.979, 3.941, 15.451], [9.6, 8.86, 15.285], [4.245, 7.67, 7.847], [7.83, 5.786, 5.535], [5.126, 8.699, 10.032], [1.404, 4.589, 6.399], [9.234, 5.722, 12.297], [1.899, 0.42, 9.914], [8.938, 6.659, 6.389], [8.978, 0.225, 6.617], [3.476, 5.552, 12.641], [2.813, 1.052, 8.696], [10.442, 4.795, 10.098], [1.259, 2.08, 12.535], [10.19, 1.839, 12.772], [4.003, 5.114, 11.038], [5.722, 0.415, 15.397], [8.029, 9.513, 7.175], [9.812, 0.011, 15.023], [9.574, 1.494, 23.446], [4.326, 9.327, 22.345], [0.827, 7.888, 23.87], [6.075, 1.492, 23.447], [1.126, 0.729, 15.899], [9.574, 6.743, 23.445], [4.361, 9.646, 20.307], [2.576, 8.21, 22.053], [7.824, 9.33, 22.349], [2.575, 6.74, 23.442], [4.169, 6.534, 19.228], [0.822, 5.447, 23.812], [0.825, 4.076, 22.344], [9.478, 5.601, 19.593], [7.82, 5.45, 23.819], [2.685, 0.032, 19.584], [4.512, 5.46, 15.789], [7.826, 2.642, 23.872], [0.751, 4.295, 20.282], [6.075, 2.962, 22.057], [0.92, 9.587, 20.166], [7.826, 7.891, 23.873], [4.324, 7.888, 23.871], [7.824, 4.08, 22.347], [2.235, 4.305, 18.176], [7.774, 8.043, 18.076], [6.048, 0.067, 19.642], [8.936, 6.381, 17.544], [2.575, 2.96, 22.052], [4.323, 2.639, 23.871], [4.576, 9.993, 16.743], [7.82, 0.2, 23.821], [9.563, 0.24, 21.862], [6.244, 2.014, 19.451], [3.013, 0.12, 15.645], [0.827, 2.638, 23.87], [2.57, 0.236, 21.86], [2.432, 5.466, 19.748], [6.094, 9.286, 18.019], [7.73, 6.815, 19.781], [4.053, 6.95, 17.25], [6.285, 4.19, 18.15], [6.618, 5.555, 14.067], [9.629, 8.811, 18.425], [0.826, 9.326, 22.344], [9.574, 8.214, 22.057], [6.07, 0.239, 21.861], [0.822, 0.197, 23.814], [4.325, 4.077, 22.344], [2.572, 5.486, 21.86], [7.797, 9.609, 20.182], [4.369, 0.725, 18.331], [6.075, 6.74, 23.446], [6.069, 5.489, 21.859], [6.066, 5.55, 19.596], [6.212, 6.666, 17.605], [4.609, 8.176, 15.752], [4.325, 0.197, 23.817], [9.721, 1.931, 19.51], [6.076, 8.213, 22.058], [2.561, 1.976, 19.521], [9.563, 5.49, 21.86], [7.966, 2.758, 18.541], [9.567, 10.47, 19.606], [9.575, 2.964, 22.057], [2.575, 1.49, 23.444], [1.071, 8.304, 17.952], [4.325, 5.446, 23.816], [1.97, 1.438, 13.824], [7.904, 4.255, 20.159], [1.119, 0.139, 17.878], [1.508, 3.698, 12.504], [4.326, 4.236, 20.187], [0.784, 2.538, 16.539], [8.109, 0.717, 18.024], [3.998, 2.946, 16.669], [0.811, 6.738, 19.361], [6.454, 3.765, 12.886], [7.831, 2.954, 16.474], [2.054, 6.654, 17.014], [7.59, 1.814, 13.323], [7.808, 0.886, 15.779], [4.375, 2.816, 18.636], [0.662, 4.877, 16.522], [4.643, 0.25, 11.926], [3.08, 8.846, 18.005], [9.748, 4.136, 18.165], [7.42, 5.173, 16.271], [4.19, 0.99, 13.862], [4.932, 6.973, 13.956], [0.885, 2.78, 18.742]]}, "structure_after_r2SCAN": {"cell_angstrom": [10.5, 10.5, 29.0], "elements": "Si O O O O O O Si O Si O O Si O Si Si O O O O O O O Si O Si Si Si O Si O O Si O Si O O O Si Si O O O O O O Si Si O O O O O O Si Si O O O O O Si Si O O O O Si O Si O Si O Hf Hf O Hf Hf Hf O O Hf Hf O O Hf Hf O Hf O O O O O O O Hf O Hf Hf O O O Hf O O O O O O Hf O O Hf O O O Hf O O O Hf O O O Hf O Hf O O O O O O O Hf Hf O Hf Hf O O O O O O O O O O Y O O O Y Sc Y O O O Y Y Y Sc", "tags": "00010101010100010110011010101001110000010110100111100011001011001011111012222121222122121121212221111221221122111111122222211221112121211221211111111111111111111111", "positions_angstrom": [[4.192, 7.309, 6.249], [10.113, 2.678, 6.925], [5.676, 0.878, 5.127], [2.535, 4.202, 14.658], [7.445, 2.252, 6.632], [4.222, 8.281, 12.378], [2.158, 2.069, 6.404], [4.173, 9.328, 11.139], [2.629, 6.923, 6.021], [2.216, 4.79, 13.162], [1.363, 6.406, 8.35], [2.553, 5.085, 10.264], [7.486, 5.762, 8.583], [6.693, 7.176, 8.47], [5.198, 10.013, 5.946], [9.189, 0.204, 9.505], [8.448, 8.192, 6.382], [9.636, 7.642, 13.691], [0.619, 8.228, 15.76], [10.499, 6.681, 5.982], [5.989, 3.708, 5.259], [4.766, 3.035, 13.852], [2.664, 9.528, 10.416], [3.377, 1.341, 7.199], [1.621, 1.38, 11.011], [1.363, 6.176, 6.722], [10.008, 6.075, 13.503], [5.959, 2.256, 6.009], [9.647, 5.112, 14.736], [1.162, 3.162, 7.085], [6.44, 9.789, 6.967], [7.77, 5.21, 10.068], [1.354, 4.91, 9.244], [0.316, -0.02, 9.299], [8.837, 1.728, 7.23], [5.156, 6.067, 5.89], [8.263, 9.516, 8.786], [6.666, 4.734, 7.629], [5.213, 7.354, 9.087], [9.095, 4.67, 10.847], [4.788, 8.552, 5.343], [8.842, 0.445, 11.073], [4.87, 6.133, 10.077], [4.737, 2.256, 7.109], [8.299, 8.507, 15.789], [1.644, 3.34, 8.641], [6.424, 5.077, 6.035], [8.806, 1.712, 12.086], [8.562, 3.181, 11.31], [4.941, 3.745, 11.014], [1.144, 5.972, 13.292], [8.926, 6.031, 7.9], [8.643, 1.626, 8.837], [3.774, 10.405, 6.615], [4.083, 3.724, 15.176], [9.724, 8.586, 15.031], [4.245, 7.67, 7.847], [7.83, 5.786, 5.535], [5.155, 8.704, 9.98], [1.404, 4.589, 6.399], [9.3, 5.582, 12.133], [1.876, 0.317, 9.819], [8.938, 6.659, 6.389], [8.978, 0.225, 6.617], [3.61, 5.414, 12.504], [2.813, 1.052, 8.696], [10.411, 4.722, 9.946], [1.289, 1.983, 12.447], [10.221, 1.879, 12.808], [4.026, 5.015, 10.881], [5.852, 0.146, 15.098], [8.029, 9.513, 7.175], [9.95, -0.281, 14.752], [9.741, 1.103, 23.068], [4.493, 8.936, 21.967], [0.994, 7.497, 23.491], [6.242, 1.101, 23.068], [1.245, 0.455, 15.616], [9.741, 6.352, 23.066], [4.523, 9.28, 19.938], [2.743, 7.819, 21.674], [7.991, 8.939, 21.97], [2.742, 6.349, 23.064], [4.322, 6.202, 18.947], [0.988, 5.056, 23.433], [0.992, 3.685, 21.965], [9.612, 5.257, 19.265], [7.987, 5.059, 23.44], [2.85, -0.307, 19.253], [4.682, 5.197, 15.534], [7.993, 2.251, 23.494], [0.931, 3.92, 19.914], [6.242, 2.571, 21.678], [1.093, 9.19, 19.79], [7.993, 7.5, 23.494], [4.491, 7.497, 23.492], [7.99, 3.689, 21.968], [2.409, 3.949, 17.808], [7.916, 7.734, 17.808], [6.201, -0.267, 19.302], [9.053, 6.034, 17.259], [2.742, 2.569, 21.673], [4.49, 2.248, 23.492], [4.725, 9.705, 16.43], [7.987, -0.19, 23.442], [9.73, -0.15, 21.483], [6.423, 1.674, 19.092], [3.125, -0.184, 15.378], [0.994, 2.247, 23.492], [2.737, -0.155, 21.482], [2.587, 5.099, 19.382], [6.222, 8.944, 17.688], [7.885, 6.469, 19.492], [4.23, 6.695, 16.997], [6.412, 3.858, 17.792], [6.71, 5.315, 13.728], [9.786, 8.463, 18.083], [0.992, 8.935, 21.966], [9.74, 7.824, 21.679], [6.237, -0.152, 21.482], [0.988, -0.194, 23.435], [4.492, 3.686, 21.965], [2.738, 5.095, 21.481], [7.96, 9.238, 19.774], [4.54, 0.411, 18.018], [6.242, 6.349, 23.067], [6.236, 5.098, 21.48], [6.222, 5.201, 19.257], [6.363, 6.348, 17.324], [4.784, 7.898, 15.475], [4.492, -0.194, 23.438], [9.873, 1.587, 19.165], [6.243, 7.822, 21.679], [2.727, 1.634, 19.16], [9.729, 5.099, 21.481], [8.13, 2.426, 18.184], [9.747, 10.134, 19.241], [9.741, 2.573, 21.679], [2.742, 1.1, 23.065], [1.225, 7.971, 17.659], [4.491, 5.055, 23.437], [2.044, 1.278, 13.666], [8.046, 3.894, 19.793], [1.22, -0.165, 17.577], [1.65, 3.564, 12.308], [4.484, 3.873, 19.814], [0.902, 2.249, 16.241], [8.279, 0.402, 17.647], [4.153, 2.608, 16.285], [0.94, 6.356, 19.003], [6.436, 3.575, 12.541], [7.979, 2.673, 16.136], [2.247, 6.341, 16.754], [7.604, 1.677, 13.146], [7.937, 0.629, 15.433], [4.548, 2.486, 18.275], [0.766, 4.613, 16.283], [4.617, 0.27, 11.701], [3.234, 8.549, 17.693], [9.896, 3.795, 17.844], [7.531, 4.88, 15.952], [4.266, 0.829, 13.704], [5.1, 6.827, 13.679], [1.044, 2.426, 18.394]]}, "run_times": ["melt and quench of 2 cells with the learned potential PET-MAD, 64 runs (164 atoms): 2,374 to 6,176 s each on 4 vCPUs (AMD EPYC, Intel Xeon).", "r²SCAN relaxation, 128 runs (164 atoms): 116 to 1,543 s each on 16 vCPUs (AMD EPYC, Intel Xeon).", "HSE06 single point, 4 runs (164 atoms): 417 to 856 s each on 16 vCPUs (AMD EPYC, Intel Xeon)."]}